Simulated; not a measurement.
{"formula": "La3Sn", "space_group": "Pm-3m", "property": "magnetic moments under pressure", "method": {"name": "r²SCAN, from cells of slightly less and more volume with the shape and atoms relaxed, at 0 K", "program": "dft", "known_error": "In our tests of r²SCAN on three strongly magnetic metals, the net moment's fall with pressure was within 12% of the measured one in two of them, but three times too small in YFe₂, and in 29 crystals whose d ln m/d ln V was 1 or more, another meta-GGA found no magnetic order in half, and typically differed by a factor of two in the rest."}, "notes": ["The values leave out spin–orbit coupling."], "caution": "The crystal's structure or ground state is in some doubt; see the notes after the results.", "structure": {"cell": {"a": 5.047}, "sites": [["La", "3c", 0, 0.5, 0.5], ["Sn", "1a", 0, 0, 0]], "relaxed_in": "r²SCAN", "starting_structure": "a calculated one from the Materials Project"}, "values": {"log_moment_slope_with_log_volume": 12.7, "hydrostatic_bulk_modulus_GPa": 41.6}, "ground_state": {"method": "r²SCAN", "program": "dft", "energy_above_hull_meV_per_atom": 0, "magnetic_order": "ferromagnetic", "kind_of_order_is_decided_in_this_method": false}, "notes_on_the_results": {"notes": ["With 2% less and more volume (steps of 0.02 in ln V), and the shape and atoms relaxed, in the same magnetic order, the pressure changes by +0.88 and −0.78 GPa, which is a bulk modulus of 41.6 GPa.", "The integral of the spin density's size, which is 0.22 μB per atom, changes by −22.24% when squeezed and by +28.62% when stretched, so d ln m/d ln V is 12.72. The net moment changes by −0.183 and +0.233 μB per formula unit.", "The remaining notes are on the crystal's structure and ground state.", "Learned potentials relaxed some other structures of this formula and put them higher, and DFT didn't calculate them, so one may still be lower.", "The magnetic order is undecided, since the lowest states are too close to rank with confidence. DFT often gives a metal weak moments that the real one lacks, so this one's may not be real."]}, "run_times": {"this_property": ["r²SCAN relaxation in a fixed cell, 3 runs (4 atoms, 13×13×13 k-mesh, spin-polarised, 1 step): 9 to 11 s each on 16 vCPUs (AMD EPYC), summing to 31 s."]}}